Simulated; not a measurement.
{"formula": "La2NbPt3Si4", "space_group": "P-4m2", "property": "magnetic moments under pressure", "method": {"name": "r²SCAN, from cells of slightly less and more volume with the shape and atoms relaxed, at 0 K", "program": "dft", "known_error": "In our tests of r²SCAN on three strongly magnetic metals, the net moment's fall with pressure was within 12% of the measured one in two of them, but three times too small in YFe₂, and in 29 crystals whose d ln m/d ln V was 1 or more, another meta-GGA found no magnetic order in half, and typically differed by a factor of two in the rest."}, "notes": ["The values leave out spin–orbit coupling."], "caution": "The crystal's structure or ground state is in some doubt; see the notes after the results.", "values": {"log_moment_slope_with_log_volume": null, "hydrostatic_bulk_modulus_GPa": 144}, "structure": {"cell": {"a": 4.273, "c": 10.299}, "sites": [["La", "2g", 0, 0.5, 0.2623], ["Nb", "1a", 0, 0, 0], ["Pt", "1b", 0.5, 0.5, 0], ["Pt", "2g", 0, 0.5, 0.6152], ["Si", "1c", 0.5, 0.5, 0.5], ["Si", "1d", 0, 0, 0.5], ["Si", "2g", 0, 0.5, 0.8596]], "relaxed_in": "r²SCAN", "starting_structure": "a calculated one from the Alexandria database"}, "ground_state": {"method": "r²SCAN", "program": "dft", "energy_above_hull_meV_per_atom": 47, "magnetic_order": "antiferromagnetic", "kind_of_order_is_decided_in_this_method": false}, "notes_on_the_results": {"notes": ["With 2% less and more volume (steps of 0.02 in ln V), and the shape and atoms relaxed, in the same magnetic order, the pressure changes by +3.02 and −2.74 GPa, which is a bulk modulus of 144 GPa. Each 1% of volume changes a by 0.32% and c by 0.35%.", "The moments are too weak for a slope, at 0.028 μB per atom. From the squeezed cell to the stretched one, the integral of the spin density's size is 0.021, 0.028 and 0.034 μB per atom.", "The remaining notes are on the crystal's structure and ground state.", "The magnetic order is undecided, since the lowest states are too close to rank with confidence. Only some starts reach its moments, and DFT often gives such a metal moments that the real one lacks, so this one's may not be real."]}, "run_times": {"this_property": ["r²SCAN relaxation in a fixed cell, 5 runs (20 atoms, 256 k-points, spin-polarised): from 68 s to 2.5 min (both of those: 4 steps) on 16 vCPUs, summing to 8.3 min."]}}